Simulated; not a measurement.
{"formula": "TlSmS2", "space_group": "R-3m", "property": "refractive index and optical absorption", "method": {"name": "r²SCAN+rVV10 by independent particles, moved to HSE06's gap, without excitons, local fields, phonons or spin–orbit coupling", "program": "our DFT code"}, "notes": ["If p, d or f levels of Tl form a band edge, spin–orbit coupling mixes them, which can brighten a weak or forbidden transition, though not one that parity forbids, and can shrink the spread between polarisations. The 4f electrons of Sm are held in the core, so every transition from or to them is missing, and the real crystal can absorb light below these onsets.", "The onsets share the error of HSE06's gap. In our tests on six semiconductors with 4f electrons in the core, HSE06's gap was narrower than the measured one, mostly an edge of absorption, by 0.35 eV on average and by up to 0.6.", "Coordinates of k are in the reciprocal axes of the conventional cell.", "The remaining notes are on the crystal's structure and ground state.", "Sm is calculated as trivalent, with its 4f electrons held in the core, so their moment and levels are left out. Its PAW file is pslibrary's, regenerated with an added f projector that was set by agreement with VASP.", "The gap in r²SCAN+rVV10 is typically 20 to 30% too narrow, by our tests.", "The ground state's values with spin–orbit coupling are our DFT code's without it, plus the changes that VASP finds in r²SCAN, since our DFT code can't add it with our PAW files that hold 4f electrons in the core."], "caution": "Some of these results are doubtful; see the notes after them.", "values": {"refractive_index_at_long_wavelengths": 2.57, "electronic_permittivity": 6.61, "refractive_index_at_589_nm": 2.75, "refractive_index_at_589_nm_by_polarisation": {"across c": 2.73, "along c": 2.79}, "birefringence_at_long_wavelengths": 0.048, "birefringence_at_589_nm": 0.06, "abbe_number": null, "onset_of_direct_absorption_at_1_per_μm_eV": 3.13, "onset_above_band_gap_eV": 0.94, "onset_of_direct_absorption_at_10_per_μm_eV": 3.85, "direct_absorption_at_589_nm_per_μm": 0, "efficiency_of_an_ideal_solar_cell_0.5_μm_thick_by_direct_absorption_percent": 2.1}, "structure": {"cell": {"a": 4.081, "c": 22.326}, "sites": [["Tl", "3a", 0, 0, 0], ["Sm", "3b", 0, 0, 0.5], ["S", "6c", 0, 0, 0.2349]], "relaxed_in": "r²SCAN+rVV10", "starting_structure": "a calculated one from the Materials Project"}, "ground_state": {"method": "r²SCAN+rVV10", "program": "our DFT code", "energy_above_hull_meV_per_atom": 0, "magnetic_order_without_4f_moments": "none"}, "notes_on_the_results": {"notes": ["Every transition is moved up by 0.49 eV, which makes the least direct gap 3.08 eV, as in HSE06. The band gap in HSE06 is 2.19 eV, and without phonons nothing is absorbed between the two.", "The transition across r²SCAN+rVV10's least direct gap, at the zone-boundary point k = (0.5, 0, 0.5), is weak: its Kane energy 2|p|²/m is 0.76 eV, as a mean over polarisations (0.31 across c and 1.7 along c). The first transition at that point whose mean Kane energy is 1 eV or more lies 0.56 eV higher.", "Some polarisation reaches 1 per μm at 3.09 eV, and at 3.26 eV all of them do, a spread of 0.16 eV. By axis, it is first reached at 3.26 eV across c and 3.09 eV along c.", "Up to 10 eV, the mean ε₂, smoothed, has peaks of 13 at 4.5 eV, 14 at 5.2 eV and 3.4 at 8.2 eV.", "The mean index rises by 0.1507 from 656 to 486 nm, for an Abbe number of 11.6, which doesn't count, since with phonons the crystal would absorb some of that light across its indirect gap.", "Sunlight (AM1.5G) offers 10.8 mA/cm² above the band gap of 2.19 eV, of which a film 500 nm thick on a mirror, with no reflection at its front, absorbs 1.2 by direct transitions. With only the radiative loss of a perfect absorber with that gap, a film's efficiency would be 2.1%. With so indirect a gap a real film also absorbs with a phonon's help, as silicon does, and could be far more efficient."], "on_the_method": {"known_error": "We have no test with 4f electrons held in the core, and in our tests on 54 other crystals with direct gaps over 1.2 eV, it missed the refractive index measured below the gap by 3% on average."}}, "run_times": {"this_property": ["Our DFT code, HSE06 single point with band energies, 2 runs (4 atoms, 100 k-points): 28 s (bands at 3 k-points) and 33 s (bands at 1 k-point) on 16 vCPUs (Intel Xeon).", "Our DFT code, r²SCAN+rVV10 single point with independent-particle optics, 2 runs (4 atoms, 196 k-points): 8 s (1 k-point for the optics, 15 empty bands) and 44 s (25 empty bands) on 4 vCPUs (AMD EPYC).", "Together these used 20 vCPU-minutes."]}}